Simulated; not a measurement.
{"material": "amorphous Nb₆₂Ti₂₀Al₁₁Si₇ oxide", "nominal_atomic_percent": {"Al": 3.38, "Nb": 19.05, "O": 69.28, "Si": 2.15, "Ti": 6.14}, "how_its_cells_were_made": "The learned potential PET-MAD-S 1.6 cooled 6 melts of about 98 atoms (starting temperature 3200 to 4000 K) at 71 to 88 K/ps, with its pressure corrected to DFT's, to 45% of their starting temperature, and then to 300 K in a few ps. VASP, in r²SCAN+rVV10 without spin, then relaxed each glass's atoms and volume at 0 K. Springs kept the hot anions from pairing. So fast a quench leaves more disorder than a real glass has, and the composition may really crystallise or unmix.", "cell": "Number 6 of 6. One cell's values scatter about the glass's.", "atoms_in_the_cell": {"Al": 4, "Nb": 18, "O": 67, "Si": 2, "Ti": 6}, "structure": {"method": "A learned potential's quench, last relaxed in r²SCAN+rVV10 by our DFT code.", "cubic_cell_side_angstrom": 10.816, "positions_angstrom": {"Al": [[7.85, 2.59, 9.21], [8.38, 8.0, 6.24], [1.7, 2.96, 4.83], [0.4, 6.94, 6.16]], "Nb": [[6.92, 8.98, 2.29], [2.58, 0.14, 3.89], [7.27, 5.3, 4.17], [1.23, 1.26, 7.25], [1.76, 7.32, 3.38], [0.34, 3.26, 9.96], [5.26, 9.34, 5.9], [9.72, 3.68, 6.28], [10.48, 4.62, 2.73], [4.52, 6.89, 1.76], [5.78, 1.04, 3.71], [4.97, 1.77, 6.96], [7.13, 10.64, 8.56], [1.62, 9.41, 0.72], [8.98, 0.31, 5.2], [3.63, 4.58, 8.79], [6.78, 7.48, 9.82], [0.39, 8.69, 8.63]], "O": [[5.64, 6.57, 0.23], [10.5, 10.54, 4.0], [8.94, 9.14, 5.04], [5.39, 10.6, 7.36], [10.0, 1.62, 6.07], [6.93, 3.08, 0.0], [3.08, 4.04, 4.98], [0.18, 3.68, 4.28], [3.02, 1.17, 7.57], [6.19, 7.21, 2.78], [4.09, 0.38, 2.65], [4.23, 0.35, 5.11], [3.7, 5.89, 7.19], [4.29, 5.0, 1.68], [10.34, 7.5, 9.9], [4.98, 8.92, 1.3], [1.47, 7.52, 7.52], [6.49, 0.04, 1.88], [6.66, 8.35, 6.52], [6.01, 9.63, 4.08], [7.95, 10.76, 6.75], [3.01, 10.72, 0.26], [5.9, 2.1, 5.4], [3.13, 6.26, 9.57], [8.34, 0.87, 9.38], [3.85, 8.34, 6.4], [0.47, 8.61, 2.33], [2.36, 2.26, 3.17], [7.0, 4.64, 2.16], [5.77, 10.61, 10.01], [6.37, 1.95, 8.24], [10.32, 5.4, 6.35], [2.17, 3.59, 9.25], [5.65, 2.52, 2.7], [7.95, 6.59, 5.26], [0.98, 3.13, 6.62], [1.87, 6.43, 5.15], [2.71, 7.8, 1.48], [9.57, 5.41, 0.72], [2.21, 8.68, 9.49], [8.13, 6.1, 9.49], [2.43, 9.17, 4.09], [8.71, 3.4, 7.78], [8.23, 3.9, 5.03], [5.18, 7.83, 8.81], [0.29, 9.87, 10.41], [7.39, 8.4, 0.52], [0.36, 1.75, 8.91], [7.75, 0.95, 4.0], [9.28, 3.13, 10.27], [8.74, 8.83, 2.69], [1.57, 0.08, 2.12], [9.91, 7.89, 7.16], [1.7, 1.17, 5.26], [5.55, 5.28, 4.84], [4.35, 3.44, 7.34], [7.77, 8.9, 8.85], [4.91, 4.21, 10.01], [1.17, 5.77, 2.44], [9.37, 3.16, 2.12], [3.68, 6.76, 3.6], [0.06, 7.76, 4.49], [1.1, 2.86, 0.83], [4.11, 2.18, 0.72], [9.23, 5.71, 3.3], [0.51, 10.29, 7.54], [10.75, 5.03, 9.27]], "Si": [[10.09, 8.98, 3.64], [9.7, 6.03, 10.02]], "Ti": [[8.27, 3.97, 0.99], [2.47, 1.72, 1.45], [3.69, 5.62, 5.3], [3.38, 7.54, 8.32], [4.88, 10.66, 0.74], [5.3, 3.6, 1.02]]}}, "density": {"method": "The volume that VASP's r²SCAN+rVV10 gave after the learned potential's quench.", "known_error": "It was 4% from the measured density (root mean square) in 45 oxide glasses and dense films.", "g_per_cm3": 4.19}, "thermal_conductivity": {"method": "Calculated by the harmonic theory of Allen and Feldman, in r²SCAN+rVV10 without spin, by our plane-wave PAW DFT code. That relaxed the cell's atoms again at its volume, to 0.003 eV/Å, and found its force constants by perturbation theory, at 500 eV and Γ. They were interpolated to 4×4×4 wavevectors, with the long-ranged forces of the Born charges. A mode's diffusivity sums its couplings to the others by the heat flux, and we gave that sum's delta function a Gaussian's standard deviation of 1.2 meV, which is four spacings of the lower half of the modes. The modes have Bose–Einstein statistics, and the structure is frozen at every temperature. Anharmonicity, the long free paths of sound waves, any electrons' heat and a film's interfaces are left out.", "known_error": "It usually reads low, and it failed its check on films. For about 55 bulk oxide glasses at room temperature, it gave a median 0.8 of the measured value, and 0.65 to 1.1 for eight in ten. About a quarter of those were measured as diffusivities, which we multiplied by our own heat capacities. For 19 oxide and nitride films the median was 0.8 too, but that range was 0.5 to 1.6, and it predicted the changes between one laboratory's films no better than assuming none. In–Zn and In–Ga–Zn oxides read 0.45 to 0.75, and no oxide of Hf or Zr could be checked. Other temperatures are nearly unchecked, and the cold values can be much lower still, as Si₃N₄'s was at 100 K.", "at_300_k_w_per_m_k": 0.897, "along_x_y_and_z_at_300_k_w_per_m_k": [0.971, 0.826, 0.895], "by_temperature_w_per_m_k": {"100 K": 0.43, "150 K": 0.606, "200 K": 0.734, "250 K": 0.828, "300 K": 0.897, "400 K": 0.989, "500 K": 1.04, "600 K": 1.08}}, "dielectric_response": {"method": "Perturbation theory in r²SCAN+rVV10 by our DFT code, on a shifted 2×2×2 mesh, with the ions' part from the harmonic modes at Γ. One soft mode can dominate that part in a cell.", "known_error": "These weren't themselves checked against measurements. In 356 oxide cells both constants were a median 2% above those of a method in VASP, whose static constant erred by about 25% against measured oxides. That one was 1.6 to 1.8 times too high for five of nine films with much La or Zr, and only 0.4 to 0.6 of the four highest measured constants, those of Nb₂O₅, SrTa₂O₆, LaLuO₃ and a bismuth borate.", "electronic_dielectric_constant": 4.51, "static_dielectric_constant": 21.5, "mean_born_charges_e": {"Al": 3.66, "Nb": 5.96, "O": -2.41, "Si": 4.26, "Ti": 5.15}}, "run_times": ["r²SCAN+rVV10 relaxation, perturbation theory with a field and Allen–Feldman sums in our DFT code (97 atoms): 523 s on 16 vCPUs (AMD EPYC)."]}